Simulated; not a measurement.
{"formula": "BaAgIrF6", "space_group": "P312", "property": "band gap", "method": {"name": "HSE06, without phonons or spin–orbit coupling, but for the values that name the coupling", "program": "dft", "known_error": "We have no test on such crystals, and in our tests on nine compounds of Pd, Pt or Ir without moments, none an oxide, fluoride or chloride, HSE06 missed the measured gap by 0.3 eV on average, either way."}, "notes": ["If this gap lies between the filled and the empty d levels of Ir, excitations within that shell can absorb light far below it.", "The change that spin–orbit coupling makes to the gap is from HSE06 made self-consistent with it."], "structure": {"cell": {"a": 5.931, "c": 5.243}, "sites": [["Ag", "1a", 0, 0, 0], ["Ba", "1d", "1/3", "2/3", 0.5], ["Ir", "1e", "2/3", "1/3", 0], ["F", "6l", 0.3855, 0.0511, 0.785]], "relaxed_in": "r²SCAN", "starting_structure": "a calculated one from the Alexandria database"}, "values": {"band_gap_eV": 3.79, "gap_type": "indirect", "valence_top_at": "L", "conduction_bottom_at": "Γ", "least_direct_gap_eV": 3.87, "least_direct_gap_at": "Γ", "band_gap_with_spin_orbit_eV": 3.36, "least_direct_gap_with_spin_orbit_eV": 3.42}, "ground_state": {"method": "r²SCAN", "program": "dft", "energy_above_hull_meV_per_atom": 99, "band_gap_eV": 2.34, "band_gap_with_spin_orbit_eV": 1.94, "magnetic_order": "none"}, "run_times": {"this_property": ["HSE06 single point with band energies, 2 runs (9 atoms): 10 s (36 k-points, bands at 1 k-point) and 28 s (80 k-points, bands at 4 k-points) on 16 vCPUs (AMD EPYC).", "HSE06+SOC single point with band energies (9 atoms, 36 k-points, bands at 1 k-point): 78 s on 16 vCPUs (AMD EPYC).", "Together these used 31 vCPU-minutes."]}}